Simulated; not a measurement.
{"formula": "RbNa2AgO2", "space_group": "Pnnm", "property": "band gap", "method": {"name": "HSE06, without phonons or spin–orbit coupling, but for the values that name the coupling", "program": "dft", "known_error": "In our tests on 80 compounds of Cu or Ag, HSE06 missed the measured gap by 0.35 eV on average, and was usually too narrow."}, "notes": ["Coordinates of k are in the reciprocal axes of the conventional cell."], "structure": {"cell": {"a": 5.647, "b": 10.039, "c": 3.993}, "sites": [["Rb", "2a", 0, 0, 0], ["Na", "4g", 0.43, 0.2291, 0], ["Ag", "2c", 0, 0.5, 0], ["O", "4g", 0.2272, 0.6559, 0]], "relaxed_in": "r²SCAN", "starting_structure": "a calculated one, made by putting other elements into a structure from the Materials Project or the Crystallography Open Database and relaxing it with the learned potential PET-OMat"}, "values": {"band_gap_eV": 3.18, "gap_type": "indirect", "valence_top_at": "zone-boundary point k = (0, 0.5, 0.5)", "conduction_bottom_at": "Γ", "least_direct_gap_eV": 3.27, "least_direct_gap_at": "Γ", "band_gap_with_spin_orbit_eV": 3.16}, "ground_state": {"method": "r²SCAN", "program": "dft", "energy_above_hull_meV_per_atom": 12, "band_gap_eV": 2.22, "magnetic_order": "none"}, "notes_on_the_results": {"notes": ["The gap with spin–orbit coupling is HSE06's, less the 0.02 eV that the coupling takes from the gap in r²SCAN on this structure."]}, "run_times": {"this_property": ["HSE06 single point with band energies (12 atoms, 48 k-points, bands at 2 k-points): 12 s on 16 vCPUs (Intel Xeon).", "r²SCAN+SOC single point with band energies (12 atoms, 40 k-points, with a search for the band edges over many further k-points): 13 s on 16 vCPUs (Intel Xeon).", "Together these used 6.7 vCPU-minutes.", "Of these, the runs added for a study of the band edges with spin–orbit coupling (methods run: r²SCAN+SOC) used 3.5 vCPU-minutes.", "A calculation may also rest on runs that weren't added for it."]}}